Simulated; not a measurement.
{"material": "RhSi on AlGaAs₂(110)", "family": "semiconductors under one contact", "design": {"semiconductor": "AlGaAs2", "face": "(110)", "contact": "RhSi"}, "name": "RhSi on AlGaAs₂(110)", "semiconductor": "AlGaAs2", "semiconductor_face": "(110)", "contact": "RhSi", "contact_structure": "FeSi type", "contact_space_group": "P2_13", "spin": "none, so any magnetic order is left out", "terminating_element": null, "segregated_element": null, "method": "Periodic cells of alternating semiconductor and contact, each with two interfaces and its own orientation of the contact, which takes the strain. The learned potential PET-MAD chose each cell's endings and arrangement. Our DFT code then relaxed all but the semiconductor's middle in r²SCAN (PAW, 480 eV). A barrier joins r²SCAN's Fermi level to the bulk's HSE06 band edges through the electrostatic potential in that middle, with spin–orbit coupling in the valence edge. It and the interface energy are means of the cell's two interfaces. The interface energy is against the bulk semiconductor and the strained contact, whose strain energy is the learned potential's, at the chemical potentials given, which are in the middle of any range that is left free, and against the pure element for any added atoms. That with no reservoir has each cell at the potentials that favour it least, of those that the two crystals allow with the difference between the two mixed elements held as given. A relaxation has settled once its forces are under 0.12 eV/Å and the next step promises under 0.03 eV, or once they are under 0.35 eV/Å and two steps have gained under 0.03 eV.", "check_against_measurements": {"summary": "The calculated electron barriers were compared with 84 published values, for cleanly laid metals and a few silicides on 16 semiconductors, and their difference between two semiconductors under one contact was 0.42 eV off (root mean square), or 0.38 eV without two partly finished cases. Diamond, SiC, GaN and ZnO were then set aside, as their barriers had been 0.6 to 1.2 eV off in separate checks of changing the contact, and on the other eleven it was 0.30 eV off, against 0.58 eV for predicting none, with barriers that were 0.16 eV too low on average, and nearly 0.4 eV on ZnS, ZnTe and CdTe. The difference between two contacts on one III–V crystal was worse than predicting none, and so was that between two nitrides or other such compounds on Si or Ge. On Ge, counting a later comparison, six of the seven contacts that were calculated under 0.35 eV measure 0.49 to 0.60. The ordered alloys, InAs, GaSb, AlSb, AlP, BP, BAs, BeTe, CdSe, the polar faces of CdS, compound contacts on any of these but Si and Ge, hole barriers, interface energies and the effect of changing the face are unchecked.", "properties": {"electron barrier": {"bar": "missed, with an error in a change of 0.42 eV, against a bar of 0.40 and 1.50 for predicting no change, once two partly finished cases are counted", "least_change_taken_as_resolved": "0.45 eV"}}, "failed": {"a barrier's change between two contacts on one III–V crystal": "an error in a change of 0.22 eV, against a bar of 0.40 and 0.17 for predicting no change", "a barrier's change between two nitrides or other such compounds on Si or Ge": "an error in a change of 0.36 eV, against a bar of 0.40 and 0.26 for predicting no change"}}, "notes": ["arsenic's chemical potential is against its layers as r²SCAN relaxed them, which lie much further apart than in grey arsenic", "every interface is clean and at 0 K; the search lets the outer 3 to 4 Å of each crystal mix, which for a reactive metal can take up most or all of the contact, as that may be only 11 Å thick", "the search is short and can miss the lowest arrangement, and the barriers have no image lowering or band bending", "the k-mesh is shifted to leave out the zone's centre, so states at a band's very edge aren't sampled; a negative barrier means that the Fermi level lies in the band, and its size is rough", "VASP supplied the band edges' small steps from the k-mesh to the true extrema, and the spin–orbit shift", "the two mixed elements' chemical potentials differ as the energies of formation of AlAs and GaAs do, or as nearly as the contact allows", "AlGaAs₂ is an ordered crystal, which stands for the alloy with equal parts", "a parent compound's calculated gap is 0.2 to 0.4 eV too narrow, so this crystal's is probably narrower than the real alloy's"], "electron_barrier_eV": 0.95, "hole_barrier_eV": 0.79, "hse06_band_gap_eV": 1.74, "interface_energy_J_per_m2": 1.23, "interface_energy_with_no_reservoir_J_per_m2": 1.77, "values_are": "means over the cells", "cells_without_a_result": 0, "barrier_standard_error_eV": 0.08, "barrier_standard_error_is": "from the 0.14 eV by which such a contact's cells usually scatter", "chemical_potentials_against_the_elements_eV": {"Al": -0.79, "Ga": -0.45, "As": -0.45, "Rh": -0.81, "Si": -0.81}, "cells": [{"contact_face": "(110)", "contact_strains_percent": [-1.0, -1.2], "area_angstrom2": 91.0, "formula": "Al28As52Ga24Rh48Si41", "electron_barrier_eV": 0.87, "hole_barrier_eV": 0.87, "interface_energy_J_per_m2": 1.18, "rough_electron_barriers_at_the_semiconductors_upper_and_lower_faces_from_the_field_in_its_middle_eV": [0.78, 0.97], "k_mesh": [4, 2, 1], "largest_force_eV_per_angstrom": 0.025, "relaxation_settled": true, "thickest_mixed_layer_angstrom": 0.0, "contact_atoms": 89, "contact_atoms_over_3.6_angstrom_from_the_semiconductors": 52, "structure_from_the_learned_potential": {"lattice_angstrom": [[8.029, 0.0, 0.0], [0.0, 11.333, 0.0], [-3.24, 3.505, 38.775]], "species": ["Si", "Si", "Si", "Si", "Si", "Si", "Rh", "Rh", "Rh", "Si", "Si", "Si", "Rh", "Rh", "Rh", "Rh", "Rh", "Rh", "Si", "Rh", "Si", "Rh", "Rh", "Al", "As", "Al", "Al", "As", "As", "Al", "As", "As", "As", "As", "Ga", "As", "Ga", "Ga", "Ga", "Al", "Al", "Al", "As", "Al", "As", "As", "As", "Ga", "As", "Ga", "As", "Ga", "As", "Ga", "As", "Al", "Al", "Al", "Al", "As", "As", "As", "As", "Ga", "As", "Ga", "As", "Ga", "As", "Ga", "As", "Al", "Al", "Al", "Al", "As", "As", "As", "As", "Ga", "As", "Ga", "As", "Ga", "As", "Ga", "As", "Al", "Al", "Al", "Al", "As", "As", "As", "As", "Ga", "As", "Ga", "As", "Ga", "As", "Ga", "As", "As", "As", "As", "As", "Al", "Al", "Al", "Al", "Ga", "Ga", "Ga", "As", "Ga", "As", "As", "As", "As", "As", "As", "Al", "As", "Al", "Al", "Al", "Rh", "Si", "Rh", "Rh", "Si", "Si", "Rh", "Rh", "Rh", "Rh", "Rh", "Rh", "Si", "Si", "Si", "Rh", "Rh", "Rh", "Si", "Si", "Si", "Si", "Si", "Si", "Si", "Si", "Si", "Rh", "Rh", "Rh", "Rh", "Rh", "Rh", "Rh", "Rh", "Rh", "Rh", "Rh", "Rh", "Si", "Si", "Si", "Si", "Si", "Si", "Si", "Si", "Si", "Si", "Si", "Si", "Rh", "Rh", "Rh", "Rh", "Rh", "Rh", "Rh", "Rh", "Rh", "Rh", "Rh", "Rh", "Si", "Si", "Si"], "cartesian_positions_angstrom": [[1.652, 9.717, -16.233], [4.308, 5.909, -16.157], [6.997, 2.186, -16.076], [1.572, 6.87, -15.829], [6.978, 10.619, -15.746], [4.322, 3.054, -15.699], [2.395, 4.536, -15.247], [7.729, 8.316, -15.23], [5.132, 0.735, -15.22], [1.634, 2.261, -15.088], [4.283, 9.753, -15.015], [6.846, 5.958, -14.856], [5.043, 7.55, -14.462], [2.497, 11.393, -14.361], [7.798, 3.811, -14.159], [2.346, 8.558, -14.247], [7.815, 1.012, -14.176], [4.976, 4.71, -14.086], [3.205, 6.284, -13.639], [0.791, 6.33, -13.587], [0.642, 10.136, -13.603], [6.193, 10.072, -13.528], [3.676, 2.388, -13.47], [6.138, 2.343, -12.887], [4.271, 11.415, -12.694], [6.677, 7.606, -12.618], [1.371, 2.042, -12.491], [3.52, 4.321, -12.024], [0.812, 4.54, -12.009], [1.446, 8.048, -11.988], [7.669, 9.708, -11.514], [6.058, 1.645, -10.225], [6.068, 6.947, -10.21], [1.865, 1.413, -10.108], [4.025, 11.562, -10.096], [2.11, 7.101, -9.868], [4.07, 5.59, -9.932], [0.097, 5.651, -9.885], [7.89, 11.417, -9.786], [6.013, 8.422, -8.135], [1.968, 2.796, -8.057], [6.011, 2.81, -8.06], [4.074, 9.976, -8.144], [2.063, 8.587, -7.971], [3.991, 4.172, -7.975], [8.017, 4.196, -7.963], [7.998, 9.862, -7.938], [8.029, 0.0, -6.022], [6.022, 7.089, -6.022], [8.029, 5.667, -6.022], [6.022, 1.422, -6.022], [4.015, 0.0, -6.022], [2.007, 7.089, -6.022], [4.015, 5.667, -6.022], [2.007, 1.422, -6.022], [6.022, 8.5, -4.015], [6.022, 2.833, -4.015], [2.007, 8.5, -4.015], [2.007, 2.833, -4.015], [8.029, 9.911, -4.015], [8.029, 4.245, -4.015], [4.015, 9.911, -4.015], [4.015, 4.245, -4.015], [8.029, 0.0, -2.007], [6.022, 7.089, -2.007], [8.029, 5.667, -2.007], [6.022, 1.422, -2.007], [4.015, 0.0, -2.007], [2.007, 7.089, -2.007], [4.015, 5.667, -2.007], [2.007, 1.422, -2.007], [6.022, 8.5, 0.0], [6.022, 2.833, 0.0], [2.007, 8.5, 0.0], [2.007, 2.833, 0.0], [8.029, 9.911, 0.0], [8.029, 4.245, 0.0], [4.015, 9.911, 0.0], [4.015, 4.245, 0.0], [8.029, 0.0, 2.007], [6.022, 7.089, 2.007], [8.029, 5.667, 2.007], [6.022, 1.422, 2.007], [4.015, 0.0, 2.007], [2.007, 7.089, 2.007], [4.015, 5.667, 2.007], [2.007, 1.422, 2.007], [6.022, 8.5, 4.015], [6.022, 2.833, 4.015], [2.007, 8.5, 4.015], [2.007, 2.833, 4.015], [8.029, 9.911, 4.015], [8.029, 4.245, 4.015], [4.015, 9.911, 4.015], [4.015, 4.245, 4.015], [8.029, 0.0, 6.022], [6.022, 7.089, 6.022], [8.029, 5.667, 6.022], [6.022, 1.422, 6.022], [4.015, 0.0, 6.022], [2.007, 7.089, 6.022], [4.015, 5.667, 6.022], [2.007, 1.422, 6.022], [3.994, 4.205, 7.959], [0.036, 9.886, 7.97], [3.989, 9.876, 8.019], [8.021, 4.243, 8.096], [6.047, 8.555, 7.99], [6.005, 2.855, 7.992], [2.02, 8.438, 8.082], [1.971, 2.793, 8.118], [4.181, 5.851, 9.706], [7.953, 11.419, 9.83], [3.88, 11.272, 10.018], [5.872, 1.373, 9.923], [0.036, 5.664, 10.121], [6.182, 7.275, 10.033], [2.094, 7.035, 10.14], [1.94, 1.427, 10.241], [4.868, 4.733, 11.744], [7.939, 10.266, 12.049], [3.992, 9.876, 12.072], [5.597, 2.408, 12.097], [7.399, 4.656, 12.405], [2.983, 7.615, 12.399], [5.807, 7.996, 12.419], [1.278, 1.144, 12.759], [1.918, 9.92, 13.445], [6.573, 11.573, 13.654], [4.542, 6.211, 13.664], [7.405, 2.488, 13.708], [3.784, 3.904, 13.774], [1.014, 7.705, 13.896], [7.258, 9.245, 14.212], [4.704, 1.77, 14.294], [1.929, 5.561, 14.363], [7.22, 6.31, 14.275], [4.67, 10.301, 14.44], [1.997, 2.652, 14.628], [2.85, 0.394, 14.959], [5.451, 7.942, 15.095], [0.146, 4.197, 15.229], [0.414, 0.336, 15.312], [3.048, 7.989, 15.346], [5.665, 4.187, 15.416], [1.142, 9.472, 15.866], [6.5, 1.944, 15.9], [3.777, 5.709, 15.941], [6.433, 10.4, 16.248], [3.769, 2.825, 16.347], [1.109, 6.592, 16.341], [1.12, 1.986, 16.934], [6.406, 5.768, 16.974], [3.76, 9.57, 16.945], [1.914, 4.329, 16.989], [7.221, 7.994, 16.775], [4.57, 0.498, 16.88], [7.276, 3.57, 17.654], [4.559, 7.358, 17.702], [1.903, 11.121, 17.691], [4.573, 4.516, 18.025], [1.853, 8.291, 17.932], [7.245, 0.738, 17.91], [3.018, 2.227, 18.598], [0.286, 6.032, 18.606], [5.734, 9.78, 18.538], [5.459, 2.228, 18.618], [2.765, 6.023, 18.664], [0.11, 9.789, 18.619], [6.446, 7.544, 19.21], [3.789, 11.326, 19.193], [1.099, 3.781, 19.237], [6.429, 4.707, 19.694], [3.756, 8.466, 19.714], [1.087, 0.921, 19.676], [3.76, 3.877, 20.316], [1.075, 7.641, 20.298], [6.436, 11.426, 20.248], [4.566, 6.192, 20.369], [1.903, 9.896, 20.33], [7.26, 2.397, 20.273], [1.905, 5.483, 20.963], [7.254, 9.232, 20.926], [4.582, 1.694, 20.95], [7.256, 6.39, 21.25], [4.573, 10.184, 21.182], [1.898, 2.616, 21.225], [5.724, 4.115, 21.992], [3.042, 7.905, 22.114], [0.308, 0.341, 21.94], [0.114, 4.116, 21.975], [5.437, 7.922, 21.965], [2.755, 0.323, 21.956]]}, "structure_relaxed_in_r2scan": {"lattice_angstrom": [[8.029, 0.0, 0.0], [0.0, 11.333, 0.0], [-3.189, 3.549, 38.754]], "species": ["Si", "Si", "Si", "Si", "Si", "Si", "Rh", "Rh", "Rh", "Si", "Si", "Si", "Rh", "Rh", "Rh", "Rh", "Rh", "Rh", "Si", "Rh", "Si", "Rh", "Rh", "Al", "As", "Al", "Al", "As", "As", "Al", "As", "As", "As", "As", "Ga", "As", "Ga", "Ga", "Ga", "Al", "Al", "Al", "As", "Al", "As", "As", "As", "Ga", "As", "Ga", "As", "Ga", "As", "Ga", "As", "Al", "Al", "Al", "Al", "As", "As", "As", "As", "Ga", "As", "Ga", "As", "Ga", "As", "Ga", "As", "Al", "Al", "Al", "Al", "As", "As", "As", "As", "Ga", "As", "Ga", "As", "Ga", "As", "Ga", "As", "Al", "Al", "Al", "Al", "As", "As", "As", "As", "Ga", "As", "Ga", "As", "Ga", "As", "Ga", "As", "As", "As", "As", "As", "Al", "Al", "Al", "Al", "Ga", "Ga", "Ga", "As", "Ga", "As", "As", "As", "As", "As", "As", "Al", "As", "Al", "Al", "Al", "Rh", "Si", "Rh", "Rh", "Si", "Si", "Rh", "Rh", "Rh", "Rh", "Rh", "Rh", "Si", "Si", "Si", "Rh", "Rh", "Rh", "Si", "Si", "Si", "Si", "Si", "Si", "Si", "Si", "Si", "Rh", "Rh", "Rh", "Rh", "Rh", "Rh", "Rh", "Rh", "Rh", "Rh", "Rh", "Rh", "Si", "Si", "Si", "Si", "Si", "Si", "Si", "Si", "Si", "Si", "Si", "Si", "Rh", "Rh", "Rh", "Rh", "Rh", "Rh", "Rh", "Rh", "Rh", "Rh", "Rh", "Rh", "Si", "Si", "Si"], "cartesian_positions_angstrom": [[1.62, 9.686, -16.216], [4.277, 5.883, -16.175], [6.983, 2.155, -16.074], [1.585, 6.864, -15.802], [6.96, 10.613, -15.752], [4.3, 3.023, -15.713], [2.396, 4.523, -15.218], [7.731, 8.323, -15.19], [5.115, 0.745, -15.186], [1.622, 2.237, -15.089], [4.319, 9.737, -15.051], [6.864, 5.958, -14.94], [5.05, 7.536, -14.458], [2.498, 11.384, -14.412], [7.812, 3.827, -14.25], [2.373, 8.564, -14.224], [7.815, 1.007, -14.136], [4.961, 4.704, -14.111], [3.212, 6.281, -13.631], [0.791, 6.313, -13.555], [0.64, 10.122, -13.606], [6.191, 10.063, -13.524], [3.651, 2.379, -13.466], [6.13, 2.336, -12.922], [4.252, 11.375, -12.698], [6.718, 7.604, -12.647], [1.34, 2.064, -12.456], [3.484, 4.3, -12.015], [0.834, 4.518, -12.005], [1.441, 8.069, -11.976], [7.662, 9.705, -11.486], [6.048, 1.663, -10.231], [6.073, 6.953, -10.224], [1.863, 1.418, -10.09], [4.022, 11.567, -10.119], [2.111, 7.1, -9.864], [4.068, 5.601, -9.946], [0.099, 5.646, -9.892], [7.879, 11.431, -9.78], [6.005, 8.416, -8.141], [1.98, 2.807, -8.053], [6.014, 2.817, -8.062], [4.073, 9.984, -8.145], [2.056, 8.593, -7.973], [3.998, 4.19, -7.977], [8.025, 4.202, -7.955], [7.986, 9.864, -7.939], [8.029, 0.0, -6.022], [6.022, 7.089, -6.022], [8.029, 5.667, -6.022], [6.022, 1.422, -6.022], [4.015, 0.0, -6.022], [2.007, 7.089, -6.022], [4.015, 5.667, -6.022], [2.007, 1.422, -6.022], [6.022, 8.5, -4.015], [6.022, 2.833, -4.015], [2.007, 8.5, -4.015], [2.007, 2.833, -4.015], [8.029, 9.911, -4.015], [8.029, 4.245, -4.015], [4.015, 9.911, -4.015], [4.015, 4.245, -4.015], [8.029, 0.0, -2.007], [6.022, 7.089, -2.007], [8.029, 5.667, -2.007], [6.022, 1.422, -2.007], [4.015, 0.0, -2.007], [2.007, 7.089, -2.007], [4.015, 5.667, -2.007], [2.007, 1.422, -2.007], [6.022, 8.5, 0.0], [6.022, 2.833, 0.0], [2.007, 8.5, 0.0], [2.007, 2.833, 0.0], [8.029, 9.911, 0.0], [8.029, 4.245, 0.0], [4.015, 9.911, 0.0], [4.015, 4.245, 0.0], [8.029, 0.0, 2.007], [6.022, 7.089, 2.007], [8.029, 5.667, 2.007], [6.022, 1.422, 2.007], [4.015, 0.0, 2.007], [2.007, 7.089, 2.007], [4.015, 5.667, 2.007], [2.007, 1.422, 2.007], [6.022, 8.5, 4.015], [6.022, 2.833, 4.015], [2.007, 8.5, 4.015], [2.007, 2.833, 4.015], [8.029, 9.911, 4.015], [8.029, 4.245, 4.015], [4.015, 9.911, 4.015], [4.015, 4.245, 4.015], [8.029, 0.0, 6.022], [6.022, 7.089, 6.022], [8.029, 5.667, 6.022], [6.022, 1.422, 6.022], [4.015, 0.0, 6.022], [2.007, 7.089, 6.022], [4.015, 5.667, 6.022], [2.007, 1.422, 6.022], [3.987, 4.206, 7.953], [0.045, 9.888, 7.964], [3.985, 9.882, 8.015], [8.011, 4.249, 8.089], [6.046, 8.57, 7.988], [5.997, 2.848, 8.004], [2.025, 8.433, 8.09], [1.962, 2.789, 8.127], [4.187, 5.867, 9.687], [7.952, 11.412, 9.828], [3.866, 11.25, 10.039], [5.868, 1.354, 9.93], [0.011, 5.679, 10.117], [6.175, 7.306, 10.037], [2.092, 7.037, 10.153], [1.928, 1.423, 10.249], [4.882, 4.711, 11.692], [7.926, 10.279, 12.062], [3.962, 9.87, 12.125], [5.535, 2.387, 12.101], [7.32, 4.645, 12.38], [2.992, 7.568, 12.452], [5.765, 8.032, 12.434], [1.305, 1.135, 12.809], [1.891, 9.909, 13.459], [6.546, 11.546, 13.674], [4.579, 6.176, 13.659], [7.404, 2.47, 13.682], [3.798, 3.894, 13.776], [0.967, 7.675, 13.834], [7.229, 9.235, 14.218], [4.706, 1.749, 14.293], [1.945, 5.594, 14.365], [7.24, 6.261, 14.287], [4.641, 10.274, 14.518], [2.009, 2.654, 14.626], [2.852, 0.396, 15.076], [5.444, 7.886, 15.144], [0.181, 4.181, 15.224], [0.397, 0.347, 15.296], [3.012, 8.01, 15.301], [5.674, 4.16, 15.398], [1.15, 9.465, 15.88], [6.502, 1.916, 15.897], [3.805, 5.724, 15.939], [6.46, 10.398, 16.265], [3.806, 2.842, 16.352], [1.159, 6.616, 16.359], [1.121, 1.999, 16.93], [6.43, 5.778, 16.934], [3.778, 9.575, 16.928], [1.951, 4.342, 16.964], [7.273, 8.04, 16.786], [4.604, 0.53, 16.889], [7.307, 3.56, 17.608], [4.602, 7.365, 17.631], [1.933, 11.108, 17.615], [4.611, 4.519, 18.037], [1.915, 8.278, 17.992], [7.277, 0.72, 17.946], [3.003, 2.235, 18.598], [0.292, 6.034, 18.587], [5.69, 9.795, 18.554], [5.483, 2.242, 18.608], [2.801, 6.035, 18.655], [0.125, 9.79, 18.589], [6.467, 7.558, 19.193], [3.796, 11.328, 19.201], [1.124, 3.796, 19.225], [6.456, 4.727, 19.683], [3.786, 8.491, 19.711], [1.109, 0.937, 19.661], [3.79, 3.887, 20.304], [1.118, 7.658, 20.296], [6.452, 11.437, 20.254], [4.61, 6.238, 20.356], [1.941, 9.983, 20.314], [7.294, 2.442, 20.275], [1.955, 5.475, 20.936], [7.293, 9.23, 20.885], [4.616, 1.676, 20.909], [7.295, 6.399, 21.265], [4.604, 10.184, 21.268], [1.928, 2.626, 21.265], [5.705, 4.136, 21.988], [3.018, 7.916, 22.076], [0.32, 0.354, 21.941], [0.136, 4.142, 21.949], [5.467, 7.944, 21.962], [2.785, 0.372, 21.96]]}}, {"contact_face": "(110)", "contact_strains_percent": [-1.0, -1.2], "area_angstrom2": 91.0, "formula": "Al28As52Ga24Rh48Si40", "electron_barrier_eV": 1.03, "hole_barrier_eV": 0.7, "interface_energy_J_per_m2": 1.29, "rough_electron_barriers_at_the_semiconductors_upper_and_lower_faces_from_the_field_in_its_middle_eV": [0.92, 1.15], "k_mesh": [4, 2, 1], "largest_force_eV_per_angstrom": 0.084, "relaxation_settled": true, "thickest_mixed_layer_angstrom": 0.0, "contact_atoms": 88, "contact_atoms_over_3.6_angstrom_from_the_semiconductors": 50, "structure_from_the_learned_potential": {"lattice_angstrom": [[8.029, 0.0, 0.0], [0.0, 11.333, 0.0], [-3.078, -1.245, 38.193]], "species": ["Si", "Si", "Si", "Si", "Si", "Si", "Rh", "Rh", "Rh", "Si", "Si", "Si", "Rh", "Rh", "Rh", "Rh", "Rh", "Rh", "Si", "Si", "Rh", "Rh", "Al", "Rh", "Al", "Al", "Al", "As", "Al", "As", "As", "As", "As", "As", "As", "Ga", "Ga", "As", "Ga", "Ga", "Al", "Al", "Al", "Al", "As", "As", "As", "As", "Ga", "As", "Ga", "As", "Ga", "As", "Ga", "As", "Al", "Al", "Al", "Al", "As", "As", "As", "As", "Ga", "As", "Ga", "As", "Ga", "As", "Ga", "As", "Al", "Al", "Al", "Al", "As", "As", "As", "As", "Ga", "As", "Ga", "As", "Ga", "As", "Ga", "As", "Al", "Al", "Al", "Al", "As", "As", "As", "As", "Ga", "As", "Ga", "As", "Ga", "As", "Ga", "As", "As", "As", "As", "As", "Al", "Al", "Al", "Al", "Ga", "Ga", "Ga", "Ga", "As", "As", "As", "As", "As", "As", "As", "As", "Al", "Al", "Al", "Rh", "Rh", "Rh", "Si", "Si", "Rh", "Rh", "Rh", "Rh", "Rh", "Rh", "Si", "Si", "Si", "Rh", "Rh", "Rh", "Si", "Si", "Si", "Si", "Si", "Si", "Si", "Si", "Si", "Rh", "Rh", "Rh", "Rh", "Rh", "Rh", "Rh", "Rh", "Rh", "Rh", "Rh", "Rh", "Si", "Si", "Si", "Si", "Si", "Si", "Si", "Si", "Si", "Si", "Si", "Si", "Rh", "Rh", "Rh", "Rh", "Rh", "Rh", "Rh", "Rh", "Rh", "Rh", "Rh", "Rh", "Si", "Si", "Si"], "cartesian_positions_angstrom": [[0.97, 6.59, -16.197], [6.321, 10.352, -16.169], [3.672, 2.784, -16.116], [3.7, 5.645, -15.755], [1.04, 9.468, -15.675], [6.31, 1.868, -15.543], [2.913, 7.97, -15.223], [5.549, 4.179, -15.151], [0.138, 0.381, -15.096], [3.652, 10.259, -15.035], [0.982, 2.681, -14.982], [6.397, 6.47, -14.999], [2.817, 1.15, -14.513], [5.615, 8.641, -14.566], [0.191, 4.888, -14.407], [0.272, 7.753, -14.204], [2.878, 3.981, -14.152], [5.474, 11.432, -14.068], [2.018, 6.182, -13.766], [7.317, 10.044, -13.565], [4.378, 6.321, -13.45], [1.812, 10.084, -13.372], [4.662, 2.38, -13.279], [7.195, 2.408, -13.244], [6.304, 4.752, -12.76], [1.282, 1.158, -12.585], [2.77, 8.072, -12.304], [4.134, 10.282, -12.14], [5.643, 8.15, -12.127], [0.595, 4.074, -11.991], [4.04, 4.403, -11.862], [0.117, 9.442, -11.505], [6.113, 1.569, -10.339], [1.978, 1.396, -10.144], [2.029, 7.138, -10.075], [8.02, 5.677, -10.088], [4.094, 11.498, -9.995], [5.966, 7.056, -9.955], [7.959, 11.352, -9.889], [3.931, 5.674, -9.74], [6.07, 2.768, -8.143], [1.957, 2.795, -8.094], [2.024, 8.526, -8.043], [6.024, 8.521, -7.996], [4.035, 9.948, -8.059], [8.027, 4.26, -8.057], [8.026, 9.895, -7.945], [4.015, 4.115, -7.924], [8.029, 0.0, -6.022], [6.022, 7.089, -6.022], [8.029, 5.667, -6.022], [6.022, 1.422, -6.022], [4.015, 0.0, -6.022], [2.007, 7.089, -6.022], [4.015, 5.667, -6.022], [2.007, 1.422, -6.022], [6.022, 8.5, -4.015], [6.022, 2.833, -4.015], [2.007, 8.5, -4.015], [2.007, 2.833, -4.015], [8.029, 9.911, -4.015], [8.029, 4.245, -4.015], [4.015, 9.911, -4.015], [4.015, 4.245, -4.015], [8.029, 0.0, -2.007], [6.022, 7.089, -2.007], [8.029, 5.667, -2.007], [6.022, 1.422, -2.007], [4.015, 0.0, -2.007], [2.007, 7.089, -2.007], [4.015, 5.667, -2.007], [2.007, 1.422, -2.007], [6.022, 8.5, 0.0], [6.022, 2.833, 0.0], [2.007, 8.5, 0.0], [2.007, 2.833, 0.0], [8.029, 9.911, 0.0], [8.029, 4.245, 0.0], [4.015, 9.911, 0.0], [4.015, 4.245, 0.0], [8.029, 0.0, 2.007], [6.022, 7.089, 2.007], [8.029, 5.667, 2.007], [6.022, 1.422, 2.007], [4.015, 0.0, 2.007], [2.007, 7.089, 2.007], [4.015, 5.667, 2.007], [2.007, 1.422, 2.007], [6.022, 8.5, 4.015], [6.022, 2.833, 4.015], [2.007, 8.5, 4.015], [2.007, 2.833, 4.015], [8.029, 9.911, 4.015], [8.029, 4.245, 4.015], [4.015, 9.911, 4.015], [4.015, 4.245, 4.015], [8.029, 0.0, 6.022], [6.022, 7.089, 6.022], [8.029, 5.667, 6.022], [6.022, 1.422, 6.022], [4.015, 0.0, 6.022], [2.007, 7.089, 6.022], [4.015, 5.667, 6.022], [2.007, 1.422, 6.022], [4.001, 9.92, 7.985], [3.992, 4.177, 7.969], [0.042, 4.238, 7.992], [-0.004, 9.871, 8.052], [5.996, 8.511, 8.046], [6.054, 2.826, 8.063], [2.026, 8.498, 8.078], [1.992, 2.731, 8.096], [3.964, 5.68, 9.852], [7.976, 5.824, 9.838], [3.939, 11.443, 9.904], [0.064, 11.357, 9.998], [6.023, 1.39, 10.099], [5.944, 7.16, 10.09], [1.959, 7.236, 10.307], [1.972, 1.509, 10.238], [4.284, 9.547, 11.502], [3.485, 3.795, 11.638], [7.32, 4.436, 11.732], [0.37, 9.998, 12.301], [5.705, 2.418, 12.344], [3.202, 6.246, 12.409], [6.046, 7.238, 12.685], [2.329, 8.583, 12.735], [5.261, 4.869, 13.075], [7.762, 0.942, 13.168], [3.306, 10.905, 13.167], [0.598, 3.194, 13.256], [2.432, 1.668, 13.794], [5.062, 9.314, 13.841], [7.832, 5.481, 13.883], [2.501, 4.47, 13.958], [7.783, 8.408, 13.993], [5.103, 0.813, 14.158], [1.544, 6.896, 14.51], [4.262, 3.037, 14.684], [6.875, 10.614, 14.69], [1.415, 10.551, 14.695], [3.931, 6.852, 14.707], [6.718, 3.044, 14.817], [0.565, 1.472, 15.326], [3.223, 9.077, 15.301], [5.925, 5.343, 15.332], [5.961, 8.144, 15.74], [3.266, 0.62, 15.814], [0.618, 4.372, 15.804], [0.602, 8.995, 16.368], [3.253, 5.228, 16.348], [5.936, 1.433, 16.432], [7.812, 6.739, 16.376], [2.449, 2.912, 16.421], [5.113, 10.444, 16.457], [2.456, 7.428, 17.072], [5.122, 3.653, 17.074], [7.792, 11.191, 17.042], [5.132, 6.49, 17.371], [7.811, 2.69, 17.434], [2.432, 10.28, 17.396], [6.715, 8.757, 18.08], [1.358, 4.979, 18.059], [4.046, 1.201, 18.106], [4.249, 8.751, 18.06], [6.929, 4.979, 18.047], [1.577, 1.188, 18.092], [3.259, 3.434, 18.69], [5.941, 10.986, 18.718], [0.594, 7.222, 18.665], [3.279, 6.269, 19.095], [5.942, 2.491, 19.14], [0.588, 10.062, 19.122], [5.948, 7.116, 19.725], [0.592, 3.325, 19.747], [3.269, 10.899, 19.768], [5.12, 4.764, 19.711], [7.792, 0.993, 19.751], [2.452, 8.576, 19.714], [7.786, 5.536, 20.365], [2.429, 1.757, 20.427], [5.112, 9.325, 20.433], [2.452, 4.6, 20.712], [5.112, 0.828, 20.773], [7.797, 8.385, 20.695], [4.085, 6.845, 21.334], [6.727, 3.096, 21.427], [1.386, 10.633, 21.414], [1.596, 6.865, 21.349], [4.258, 3.08, 21.432], [6.922, 10.649, 21.433]]}, "structure_relaxed_in_r2scan": {"lattice_angstrom": [[8.029, 0.0, 0.0], [0.0, 11.333, 0.0], [-3.076, -1.266, 38.183]], "species": ["Si", "Si", "Si", "Si", "Si", "Si", "Rh", "Rh", "Rh", "Si", "Si", "Si", "Rh", "Rh", "Rh", "Rh", "Rh", "Rh", "Si", "Si", "Rh", "Rh", "Al", "Rh", "Al", "Al", "Al", "As", "Al", "As", "As", "As", "As", "As", "As", "Ga", "Ga", "As", "Ga", "Ga", "Al", "Al", "Al", "Al", "As", "As", "As", "As", "Ga", "As", "Ga", "As", "Ga", "As", "Ga", "As", "Al", "Al", "Al", "Al", "As", "As", "As", "As", "Ga", "As", "Ga", "As", "Ga", "As", "Ga", "As", "Al", "Al", "Al", "Al", "As", "As", "As", "As", "Ga", "As", "Ga", "As", "Ga", "As", "Ga", "As", "Al", "Al", "Al", "Al", "As", "As", "As", "As", "Ga", "As", "Ga", "As", "Ga", "As", "Ga", "As", "As", "As", "As", "As", "Al", "Al", "Al", "Al", "Ga", "Ga", "Ga", "Ga", "As", "As", "As", "As", "As", "As", "As", "As", "Al", "Al", "Al", "Rh", "Rh", "Rh", "Si", "Si", "Rh", "Rh", "Rh", "Rh", "Rh", "Rh", "Si", "Si", "Si", "Rh", "Rh", "Rh", "Si", "Si", "Si", "Si", "Si", "Si", "Si", "Si", "Si", "Rh", "Rh", "Rh", "Rh", "Rh", "Rh", "Rh", "Rh", "Rh", "Rh", "Rh", "Rh", "Si", "Si", "Si", "Si", "Si", "Si", "Si", "Si", "Si", "Si", "Si", "Si", "Rh", "Rh", "Rh", "Rh", "Rh", "Rh", "Rh", "Rh", "Rh", "Rh", "Rh", "Rh", "Si", "Si", "Si"], "cartesian_positions_angstrom": [[0.966, 6.62, -16.173], [6.326, 10.362, -16.168], [3.689, 2.799, -16.133], [3.7, 5.691, -15.748], [1.016, 9.468, -15.684], [6.328, 1.889, -15.591], [2.888, 7.962, -15.168], [5.548, 4.206, -15.151], [0.16, 0.395, -15.094], [3.607, 10.288, -15.046], [0.994, 2.711, -14.994], [6.402, 6.513, -15.006], [2.836, 1.195, -14.513], [5.582, 8.672, -14.533], [0.201, 4.918, -14.416], [0.269, 7.794, -14.122], [2.913, 4.006, -14.179], [5.472, 11.448, -14.109], [2.004, 6.173, -13.698], [7.315, 10.115, -13.562], [4.379, 6.324, -13.412], [1.832, 10.138, -13.384], [4.689, 2.408, -13.318], [7.198, 2.403, -13.291], [6.275, 4.731, -12.762], [1.28, 1.19, -12.614], [2.762, 8.116, -12.318], [4.165, 10.271, -12.181], [5.672, 8.119, -12.097], [0.544, 4.126, -11.962], [4.014, 4.366, -11.869], [0.059, 9.333, -11.534], [6.153, 1.546, -10.329], [1.974, 1.353, -10.155], [2.014, 7.15, -10.071], [7.991, 5.697, -10.073], [4.12, 11.497, -10.025], [5.926, 7.038, -9.914], [7.966, 11.292, -9.895], [3.891, 5.664, -9.746], [6.079, 2.762, -8.142], [1.953, 2.784, -8.101], [2.036, 8.527, -8.037], [6.006, 8.526, -7.986], [4.035, 9.969, -8.062], [8.029, 4.264, -8.052], [8.029, 9.874, -7.937], [4.013, 4.105, -7.934], [8.029, 0.0, -6.022], [6.022, 7.089, -6.022], [8.029, 5.667, -6.022], [6.022, 1.422, -6.022], [4.015, 0.0, -6.022], [2.007, 7.089, -6.022], [4.015, 5.667, -6.022], [2.007, 1.422, -6.022], [6.022, 8.5, -4.015], [6.022, 2.833, -4.015], [2.007, 8.5, -4.015], [2.007, 2.833, -4.015], [8.029, 9.911, -4.015], [8.029, 4.245, -4.015], [4.015, 9.911, -4.015], [4.015, 4.245, -4.015], [8.029, 0.0, -2.007], [6.022, 7.089, -2.007], [8.029, 5.667, -2.007], [6.022, 1.422, -2.007], [4.015, 0.0, -2.007], [2.007, 7.089, -2.007], [4.015, 5.667, -2.007], [2.007, 1.422, -2.007], [6.022, 8.5, 0.0], [6.022, 2.833, 0.0], [2.007, 8.5, 0.0], [2.007, 2.833, 0.0], [8.029, 9.911, 0.0], [8.029, 4.245, 0.0], [4.015, 9.911, 0.0], [4.015, 4.245, 0.0], [8.029, 0.0, 2.007], [6.022, 7.089, 2.007], [8.029, 5.667, 2.007], [6.022, 1.422, 2.007], [4.015, 0.0, 2.007], [2.007, 7.089, 2.007], [4.015, 5.667, 2.007], [2.007, 1.422, 2.007], [6.022, 8.5, 4.015], [6.022, 2.833, 4.015], [2.007, 8.5, 4.015], [2.007, 2.833, 4.015], [8.029, 9.911, 4.015], [8.029, 4.245, 4.015], [4.015, 9.911, 4.015], [4.015, 4.245, 4.015], [8.029, 0.0, 6.022], [6.022, 7.089, 6.022], [8.029, 5.667, 6.022], [6.022, 1.422, 6.022], [4.015, 0.0, 6.022], [2.007, 7.089, 6.022], [4.015, 5.667, 6.022], [2.007, 1.422, 6.022], [4.0, 9.921, 7.979], [3.974, 4.182, 7.964], [0.021, 4.252, 8.003], [-0.006, 9.874, 8.04], [5.997, 8.51, 8.047], [6.034, 2.826, 8.068], [2.024, 8.499, 8.077], [1.969, 2.744, 8.091], [3.954, 5.66, 9.867], [7.99, 5.84, 9.857], [3.914, 11.441, 9.895], [0.044, 11.35, 10.001], [6.002, 1.373, 10.089], [5.935, 7.148, 10.093], [1.968, 7.251, 10.295], [1.95, 1.5, 10.215], [4.274, 9.533, 11.484], [3.506, 3.807, 11.649], [7.344, 4.413, 11.728], [0.342, 10.014, 12.288], [5.735, 2.407, 12.359], [3.244, 6.258, 12.416], [6.036, 7.262, 12.713], [2.306, 8.551, 12.696], [5.299, 4.886, 13.105], [7.76, 0.933, 13.175], [3.312, 10.913, 13.134], [0.616, 3.182, 13.245], [2.435, 1.663, 13.78], [5.097, 9.355, 13.819], [7.864, 5.465, 13.873], [2.532, 4.474, 13.958], [7.805, 8.405, 14.016], [5.079, 0.833, 14.161], [1.57, 6.905, 14.536], [4.258, 3.022, 14.729], [6.887, 10.647, 14.705], [1.438, 10.545, 14.668], [3.967, 6.876, 14.689], [6.743, 3.054, 14.819], [0.581, 1.484, 15.339], [3.256, 9.101, 15.309], [5.936, 5.346, 15.351], [5.96, 8.142, 15.722], [3.259, 0.613, 15.81], [0.626, 4.354, 15.81], [0.617, 8.991, 16.371], [3.264, 5.229, 16.33], [5.95, 1.435, 16.434], [7.812, 6.705, 16.352], [2.44, 2.883, 16.426], [5.108, 10.433, 16.435], [2.462, 7.437, 17.036], [5.112, 3.667, 17.058], [7.794, 11.202, 17.006], [5.128, 6.502, 17.391], [7.804, 2.702, 17.45], [2.429, 10.292, 17.41], [6.754, 8.753, 18.051], [1.388, 4.982, 18.056], [4.081, 1.192, 18.096], [4.256, 8.754, 18.065], [6.934, 4.979, 18.056], [1.581, 1.189, 18.105], [3.257, 3.432, 18.691], [5.951, 10.983, 18.714], [0.596, 7.218, 18.657], [3.278, 6.276, 19.099], [5.945, 2.489, 19.151], [0.588, 10.055, 19.12], [5.948, 7.119, 19.722], [0.59, 3.328, 19.75], [3.282, 10.892, 19.767], [5.111, 4.768, 19.72], [7.788, 0.978, 19.751], [2.439, 8.55, 19.708], [7.779, 5.546, 20.351], [2.435, 1.763, 20.398], [5.104, 9.324, 20.398], [2.446, 4.609, 20.734], [5.112, 0.836, 20.805], [7.788, 8.379, 20.727], [4.085, 6.844, 21.378], [6.738, 3.104, 21.427], [1.388, 10.622, 21.401], [1.58, 6.858, 21.358], [4.258, 3.084, 21.424], [6.927, 10.633, 21.423]]}}, {"contact_face": "(110)", "contact_strains_percent": [5.0, 4.8], "area_angstrom2": 68.3, "formula": "Al21As39Ga18Rh32Si26", "electron_barrier_eV": 0.94, "hole_barrier_eV": 0.79, "interface_energy_J_per_m2": 1.22, "k_mesh": [4, 4, 1], "largest_force_eV_per_angstrom": 0.117, "relaxation_settled": true, "thickest_mixed_layer_angstrom": 0.1, "contact_atoms": 58, "contact_atoms_over_3.6_angstrom_from_the_semiconductors": 32, "structure_from_the_learned_potential": {"lattice_angstrom": [[4.015, 5.667, 0.0], [-8.029, 5.667, 0.0], [1.947, -3.132, 37.723]], "species": ["Rh", "Rh", "Si", "Si", "Si", "Si", "Si", "Si", "Rh", "Si", "Rh", "Si", "Rh", "Rh", "Rh", "Rh", "Rh", "Si", "Rh", "Al", "Al", "Al", "As", "As", "As", "As", "As", "As", "Ga", "Ga", "Ga", "Al", "Al", "Al", "As", "As", "As", "Ga", "As", "Ga", "As", "Ga", "As", "Al", "Al", "Al", "As", "As", "As", "Ga", "As", "Ga", "As", "Ga", "As", "Al", "Al", "Al", "As", "As", "As", "Ga", "As", "Ga", "As", "Ga", "As", "Al", "Al", "Al", "As", "As", "As", "Ga", "As", "Ga", "As", "Ga", "As", "As", "As", "As", "Al", "Al", "Al", "Ga", "Ga", "Ga", "As", "As", "As", "As", "As", "Al", "As", "Al", "Rh", "Al", "Rh", "Si", "Rh", "Rh", "Rh", "Rh", "Si", "Rh", "Si", "Rh", "Si", "Si", "Si", "Si", "Rh", "Si", "Rh", "Si", "Rh", "Rh", "Rh", "Rh", "Rh", "Rh", "Si", "Si", "Si", "Si", "Si", "Si", "Si", "Si", "Rh", "Rh", "Rh", "Rh", "Rh", "Rh"], "cartesian_positions_angstrom": [[-6.228, 5.773, -16.434], [-2.129, 2.905, -16.432], [-4.424, 10.614, -16.415], [-0.422, 7.879, -16.354], [-3.34, 4.977, -15.854], [0.639, 2.13, -15.736], [-0.297, 4.879, -15.511], [-4.5, 7.716, -15.385], [-2.15, 7.156, -14.889], [1.977, 6.755, -14.86], [1.911, 4.253, -14.885], [-2.222, 9.703, -14.698], [-4.688, 5.732, -14.072], [-7.852, 5.906, -14.056], [-3.507, 3.015, -14.022], [-0.538, 3.074, -13.854], [-0.066, 5.923, -13.442], [-2.315, 5.037, -13.384], [-3.879, 8.635, -13.354], [-6.256, 7.584, -12.899], [-1.558, 7.859, -12.508], [1.96, 7.317, -12.38], [-4.708, 10.378, -12.044], [-4.237, 4.435, -12.001], [0.778, 4.307, -11.931], [-6.038, 7.099, -10.252], [-1.951, 7.108, -10.128], [2.026, 7.148, -9.945], [-3.99, 5.762, -9.938], [0.047, 5.684, -9.908], [-4.006, 11.375, -9.864], [-6.032, 8.42, -8.119], [-1.992, 8.48, -8.066], [-2.019, 2.904, -7.978], [-4.032, 4.265, -8.011], [-4.024, 9.84, -7.995], [0.026, 4.205, -7.981], [-4.015, 5.667, -6.022], [-2.007, 7.089, -6.022], [4.015, 5.667, -6.022], [-6.022, 7.089, -6.022], [0.0, 5.667, -6.022], [-2.007, 1.422, -6.022], [-2.007, 8.5, -4.015], [2.007, 2.833, -4.015], [-2.007, 2.833, -4.015], [-4.015, 4.245, -4.015], [-4.015, 9.911, -4.015], [0.0, 4.245, -4.015], [-4.015, 5.667, -2.007], [-2.007, 7.089, -2.007], [4.015, 5.667, -2.007], [-6.022, 7.089, -2.007], [0.0, 5.667, -2.007], [-2.007, 1.422, -2.007], [-2.007, 8.5, 0.0], [-6.022, 8.5, 0.0], [-2.007, 2.833, 0.0], [-4.015, 4.245, 0.0], [-4.015, 9.911, 0.0], [0.0, 4.245, 0.0], [-4.015, 5.667, 2.007], [-2.007, 7.089, 2.007], [4.015, 5.667, 2.007], [-6.022, 7.089, 2.007], [0.0, 5.667, 2.007], [-2.007, 1.422, 2.007], [-2.007, 8.5, 4.015], [-6.022, 8.5, 4.015], [-2.007, 2.833, 4.015], [-4.015, 4.245, 4.015], [-4.015, 9.911, 4.015], [0.0, 4.245, 4.015], [-4.015, 5.667, 6.022], [-2.007, 7.089, 6.022], [4.015, 5.667, 6.022], [-6.022, 7.089, 6.022], [0.0, 5.667, 6.022], [-2.007, 1.422, 6.022], [-0.026, 4.163, 7.935], [-3.997, 4.256, 8.014], [-4.008, 9.897, 8.052], [-6.018, 8.512, 7.982], [-1.978, 8.501, 8.079], [-2.043, 2.782, 8.128], [0.0, 5.729, 9.741], [-3.995, 5.794, 9.918], [-4.125, 11.396, 9.983], [-6.076, 7.096, 9.962], [-1.95, 7.135, 10.14], [1.946, 7.137, 10.291], [-4.181, 4.346, 11.832], [0.026, 4.473, 11.915], [-6.135, 8.536, 11.906], [-4.266, 10.229, 12.279], [-0.763, 7.562, 12.39], [1.543, 6.652, 12.93], [-2.182, 3.495, 13.047], [-2.137, 9.684, 13.289], [-6.089, 6.409, 13.537], [0.375, 2.613, 13.984], [-4.701, 8.321, 13.965], [-3.771, 5.475, 14.031], [-0.837, 5.503, 14.019], [-2.48, 7.445, 14.548], [-4.266, 11.134, 14.631], [1.446, 4.732, 14.656], [-0.145, 8.267, 14.808], [-1.636, 1.725, 15.056], [-5.388, 4.523, 15.475], [-2.396, 4.574, 15.726], [-6.476, 7.533, 15.837], [-4.137, 7.017, 16.383], [-4.202, 9.386, 16.306], [-0.081, 4.13, 16.433], [-0.215, 6.502, 16.387], [-6.671, 5.482, 17.145], [-2.55, 2.558, 17.097], [2.442, 5.466, 17.243], [-1.558, 8.332, 17.287], [-6.193, 8.3, 18.025], [-2.22, 5.439, 17.954], [-0.442, 1.845, 17.981], [-4.485, 4.725, 18.058], [-3.402, 7.467, 18.58], [0.633, 4.651, 18.616], [-4.433, 10.283, 19.071], [-0.413, 7.446, 19.088], [-6.17, 6.534, 19.629], [-2.134, 3.707, 19.611], [-2.14, 9.861, 19.7], [1.88, 7.014, 19.67], [-4.602, 8.28, 20.417], [-0.611, 5.452, 20.41], [0.426, 2.662, 20.456], [-3.594, 5.461, 20.435]]}, "structure_relaxed_in_r2scan": {"lattice_angstrom": [[4.015, 5.667, 0.0], [-8.029, 5.667, 0.0], [1.931, -3.166, 37.681]], "species": ["Rh", "Rh", "Si", "Si", "Si", "Si", "Si", "Si", "Rh", "Si", "Rh", "Si", "Rh", "Rh", "Rh", "Rh", "Rh", "Si", "Rh", "Al", "Al", "Al", "As", "As", "As", "As", "As", "As", "Ga", "Ga", "Ga", "Al", "Al", "Al", "As", "As", "As", "Ga", "As", "Ga", "As", "Ga", "As", "Al", "Al", "Al", "As", "As", "As", "Ga", "As", "Ga", "As", "Ga", "As", "Al", "Al", "Al", "As", "As", "As", "Ga", "As", "Ga", "As", "Ga", "As", "Al", "Al", "Al", "As", "As", "As", "Ga", "As", "Ga", "As", "Ga", "As", "As", "As", "As", "Al", "Al", "Al", "Ga", "Ga", "Ga", "As", "As", "As", "As", "As", "Al", "As", "Al", "Rh", "Al", "Rh", "Si", "Rh", "Rh", "Rh", "Rh", "Si", "Rh", "Si", "Rh", "Si", "Si", "Si", "Si", "Rh", "Si", "Rh", "Si", "Rh", "Rh", "Rh", "Rh", "Rh", "Rh", "Si", "Si", "Si", "Si", "Si", "Si", "Si", "Si", "Rh", "Rh", "Rh", "Rh", "Rh", "Rh"], "cartesian_positions_angstrom": [[-6.227, 5.779, -16.401], [-2.129, 2.943, -16.391], [-4.423, 10.62, -16.404], [-0.422, 7.869, -16.336], [-3.323, 5.028, -15.84], [0.671, 2.157, -15.724], [-0.338, 4.872, -15.505], [-4.528, 7.695, -15.387], [-2.186, 7.14, -14.875], [2.011, 6.781, -14.885], [1.88, 4.265, -14.858], [-2.212, 9.684, -14.719], [-4.693, 5.704, -14.05], [-7.856, 5.909, -14.064], [-3.528, 3.029, -13.998], [-0.536, 3.061, -13.854], [-0.066, 5.915, -13.43], [-2.311, 5.04, -13.382], [-3.905, 8.657, -13.362], [-6.247, 7.557, -12.887], [-1.572, 7.86, -12.534], [1.992, 7.292, -12.394], [-4.774, 10.41, -12.074], [-4.248, 4.42, -11.989], [0.768, 4.289, -11.92], [-6.039, 7.081, -10.241], [-1.948, 7.118, -10.128], [2.021, 7.15, -9.938], [-3.975, 5.759, -9.934], [0.044, 5.69, -9.919], [-4.015, 11.364, -9.864], [-6.041, 8.418, -8.119], [-1.991, 8.486, -8.069], [-2.016, 2.901, -7.978], [-4.026, 4.27, -8.007], [-4.03, 9.839, -7.99], [0.024, 4.217, -7.983], [-4.015, 5.667, -6.022], [-2.007, 7.089, -6.022], [4.015, 5.667, -6.022], [-6.022, 7.089, -6.022], [0.0, 5.667, -6.022], [-2.007, 1.422, -6.022], [-2.007, 8.5, -4.015], [2.007, 2.833, -4.015], [-2.007, 2.833, -4.015], [-4.015, 4.245, -4.015], [-4.015, 9.911, -4.015], [0.0, 4.245, -4.015], [-4.015, 5.667, -2.007], [-2.007, 7.089, -2.007], [4.015, 5.667, -2.007], [-6.022, 7.089, -2.007], [0.0, 5.667, -2.007], [-2.007, 1.422, -2.007], [-2.007, 8.5, 0.0], [-6.022, 8.5, 0.0], [-2.007, 2.833, 0.0], [-4.015, 4.245, 0.0], [-4.015, 9.911, 0.0], [0.0, 4.245, 0.0], [-4.015, 5.667, 2.007], [-2.007, 7.089, 2.007], [4.015, 5.667, 2.007], [-6.022, 7.089, 2.007], [0.0, 5.667, 2.007], [-2.007, 1.422, 2.007], [-2.007, 8.5, 4.015], [-6.022, 8.5, 4.015], [-2.007, 2.833, 4.015], [-4.015, 4.245, 4.015], [-4.015, 9.911, 4.015], [0.0, 4.245, 4.015], [-4.015, 5.667, 6.022], [-2.007, 7.089, 6.022], [4.015, 5.667, 6.022], [-6.022, 7.089, 6.022], [0.0, 5.667, 6.022], [-2.007, 1.422, 6.022], [-0.036, 4.155, 7.924], [-4.0, 4.261, 8.024], [-3.999, 9.883, 8.033], [-6.023, 8.515, 7.984], [-1.972, 8.49, 8.082], [-2.05, 2.769, 8.13], [-0.019, 5.721, 9.724], [-4.01, 5.798, 9.933], [-4.127, 11.374, 9.967], [-6.087, 7.087, 9.958], [-1.962, 7.128, 10.134], [1.947, 7.1, 10.256], [-4.186, 4.311, 11.835], [0.154, 4.586, 11.944], [-6.143, 8.521, 11.91], [-4.328, 10.26, 12.321], [-0.787, 7.576, 12.403], [1.519, 6.654, 12.914], [-2.167, 3.518, 13.055], [-2.144, 9.77, 13.312], [-6.067, 6.463, 13.514], [0.403, 2.612, 14.016], [-4.674, 8.349, 13.994], [-3.773, 5.5, 14.022], [-0.886, 5.518, 14.058], [-2.462, 7.452, 14.574], [-4.305, 11.137, 14.653], [1.428, 4.762, 14.649], [-0.135, 8.308, 14.805], [-1.651, 1.755, 15.058], [-5.391, 4.579, 15.484], [-2.41, 4.532, 15.707], [-6.474, 7.523, 15.849], [-4.129, 7.023, 16.366], [-4.186, 9.405, 16.315], [-0.094, 4.136, 16.417], [-0.232, 6.512, 16.365], [-6.692, 5.508, 17.172], [-2.572, 2.565, 17.13], [2.442, 5.483, 17.242], [-1.576, 8.348, 17.254], [-6.17, 8.327, 18.001], [-2.228, 5.456, 17.922], [-0.441, 1.856, 17.984], [-4.487, 4.705, 18.049], [-3.397, 7.492, 18.567], [0.635, 4.674, 18.593], [-4.448, 10.287, 19.074], [-0.423, 7.446, 19.065], [-6.139, 6.533, 19.585], [-2.122, 3.708, 19.561], [-2.152, 9.855, 19.7], [1.868, 7.004, 19.669], [-4.608, 8.28, 20.422], [-0.624, 5.45, 20.391], [0.423, 2.662, 20.411], [-3.608, 5.467, 20.399]]}}], "notes_on_the_results": {"notes": ["the search could add or remove atoms at the chemical potentials given, as if from a reservoir, and the interface energy includes what that gained; had the two crystals been their only source, with pure elements left over or the alloy's proportions shifted, the same cells would give 1.77 J/m², or less if those elements reacted in turn"]}, "run_times": ["structure search with the learned potential PET-MAD, 3 runs (136 to 193 atoms): 576 to 751 s each on 16 vCPUs (Intel Xeon).", "r²SCAN relaxation in our DFT code, 3 runs (136 to 193 atoms): 125 to 435 s each on 16 vCPUs (AMD EPYC, Intel Xeon).", "r²SCAN single point in our DFT code (193 atoms): 1,039 s on 16 vCPUs (AMD EPYC).", "r²SCAN single point in our DFT code, 2 runs (136 to 192 atoms): 203 to 280 s each on 16 vCPUs (AMD EPYC, Intel Xeon)."]}